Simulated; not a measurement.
{"formula": "KCr3O8", "space_group": "C2/m", "property": "band gap", "method": {"name": "HSE06, without phonons or spin–orbit coupling", "program": "dft", "known_error": "In our tests on 44 magnetic insulators of 3d metals, HSE06 missed the measured gap, mostly an edge of absorption, by 0.7 eV on average, and was usually too wide."}, "notes": ["Whether the gap is direct is judged in the zone of the magnetic cell, which is twice as large as the crystal's primitive cell and folds its bands.", "Excitations within a partly filled d shell can absorb light far below this gap.", "The remaining notes are on the crystal's structure and ground state.", "r²SCAN+U can choose the wrong magnetic order, or give one to a crystal that really has none."], "structure": {"cell": {"a": 8.557, "b": 5.449, "c": 7.655, "beta": 95.12}, "sites": [["K", "2a", 0, 0, 0], ["Cr", "2c", 0, 0, 0.5], ["Cr", "4i", 0.374, 0, 0.7043], ["O", "4i", 0.2258, 0, 0.5537], ["O", "4i", 0.3167, 0, 0.897], ["O", "8j", 0.0179, 0.2489, 0.3183]], "relaxed_in": "r²SCAN+U (U = 1 eV on Cr)", "starting_structure": "a measured one from the Crystallography Open Database"}, "values": {"band_gap_eV": 3.13, "gap_type": "indirect", "least_direct_gap_eV": 3.25, "sizes_of_the_largest_moments_within_atomic_spheres_μB": {"Cr": 2.36}}, "ground_state": {"method": "r²SCAN+U", "program": "dft", "energy_above_hull_meV_per_atom": 0, "band_gap_eV": 1.91, "magnetic_order": "antiferromagnetic"}, "run_times": {"this_property": ["HSE06 single point with band energies (24 atoms, 24 k-points, bands at 8 k-points, spin-polarised): 77 s on 16 vCPUs (AMD EPYC)."]}}